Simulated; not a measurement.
{"formula": "Na3InCr2S6", "space_group": "C2/m", "property": "relaxed structure and formation energy", "method": {"name": "r²SCAN", "program": "dft", "known_error": "On compounds other than oxides and halides in our tests, it missed measured formation enthalpies by 0.06 eV per atom and volumes by 1.6% on average. Its competing phases and elements may have used any of our builds. Put on one zero, their energies agreed within 0.13 meV per atom in nine of ten, but about one magnetic run in fifty ended in another state."}, "notes": ["A learned potential took the relaxation's first steps, and DFT finished it. No distortion of lower symmetry was looked for, except any that an order of spins or orbitals brings, so the crystal may be unstable against one.", "The hull is built from a list of measured and predicted phases of these elements, in the same method. Most of those were relaxed by a learned potential and then loosely by DFT, which in a few left the potential's cell as it was.", "In our tests the cohesive energies of 22 transition metals missed by 0.4 eV per atom on average, and a compound carries its elements' errors in proportion.", "A label such as Na1 counts that element's sites, in the structure's order.", "Our list of phases has no other structure of this formula, so none was compared.", "r²SCAN can choose the wrong magnetic order, or give one to a crystal that really has none."], "caution": "Some of these results are doubtful; see the notes after them.", "values": {"formation_energy_eV_per_atom": -1.198, "energy_above_hull_meV_per_atom": 17, "cohesive_energy_eV_per_atom": 3.73, "band_gap_eV": 1.96, "gap_is_direct": false, "least_direct_gap_eV": 2.15, "density_g_per_cm3": 3.51, "volume_Å3_per_atom": 18.93, "magnetic_order": "ferromagnetic", "kind_of_order_is_decided_in_this_method": false, "net_moment_μB_per_formula_unit": 6.0, "dimensions_of_bonding": 3, "is_polar": false, "nearest_neighbours_Å": {"Cr–S": 2.45, "In–S": 2.61, "Na–S": 2.76}, "neighbours": {"Na1": "6 S (2 at 2.76 and 4 at 2.90 Å) [NaS₆ octahedron, angles 78 to 102°]", "Na2": "6 S (2 at 2.79, 2 at 2.87 and 2 at 2.90 Å) [NaS₆ octahedron, angles 77 to 103°]", "In": "6 S at 2.61 Å [InS₆ octahedron, angles 84 to 96°]", "Cr": "6 S (2 at 2.45 and 4 at 2.46 Å) [CrS₆ octahedron, angles 84 to 93°]", "S1": "2 Cr at 2.46 Å, 1 In at 2.61 Å and 3 Na (1 at 2.76 and 2 at 2.87 Å)", "S2": "2 Cr at 2.45 and 2.46 Å, 1 In at 2.61 Å and 3 Na (1 at 2.79 and 2 at 2.90 Å)"}, "shortest_distances_of_other_pairs_Å": {"Na–Na": 3.58, "In–Cr": 3.66, "Cr–Cr": 3.66, "Na–In": 3.87, "Na–Cr": 3.88}, "lowest_mixture_of_other_formulas": [{"formula": "NaCrS2", "space_group": "R-3m", "share_of_atoms": 0.667, "formation_energy_eV_per_atom": -1.269, "structure_is_from": "the Materials Project"}, {"formula": "NaInS2", "space_group": "R-3m", "share_of_atoms": 0.333, "formation_energy_eV_per_atom": -1.107, "structure_is_from": "the Materials Project"}], "energy_above_that_mixture_meV_per_atom": 17}, "structure": {"cell": {"a": 6.345, "b": 10.987, "c": 6.854, "beta": 108.09}, "sites": [["Na", "2a", 0, 0, 0], ["Na", "4g", 0, 0.3373, 0], ["In", "2d", 0, 0.5, 0.5], ["Cr", "4h", 0, 0.1671, 0.5], ["S", "4i", 0.2167, 0, 0.7072], ["S", "8j", 0.2455, 0.3237, 0.7067]], "relaxed_in": "r²SCAN", "before_relaxation": {"source": "a calculated one from the Alexandria database", "space_group": "C2/m", "cell": {"a": 6.377, "b": 11.047, "c": 6.897, "beta": 108.08}, "sites": [["Na", "2a", 0, 0, 0], ["Na", "4g", 0, 0.3375, 0], ["In", "2d", 0, 0.5, 0.5], ["Cr", "4h", 0, 0.1671, 0.5], ["S", "4i", 0.2133, 0, 0.7049], ["S", "8j", 0.2461, 0.3223, 0.7041]]}}, "notes_on_the_results": {"notes": ["Through its 6 S, each Na shares edges with 6 Na, 2 In and 4 Cr, and corners with 2 In and 4 Cr. Through its 6 S, In shares edges with 6 Na and 6 Cr, and corners with 6 Na. Through its 6 S, Cr shares edges with 6 Na, 3 In and 3 Cr, and corners with 6 Na.", "The formation energy is relative to bcc Na, tetragonal In, antiferromagnetic bcc Cr and orthorhombic S₈.", "The magnetic order is undecided, since the lowest states are too close to rank with confidence.", "The gap depends on the order: in r²SCAN and on the same k-points, another state, with opposed spins and no net moment, has a gap that is 0.24 eV wider.", "The band gap is indirect, from a point near k = (0.33, 1, −0.3) to a point near k = (0.33, 0, 0.17). Both edges of the gap belong to the majority spin. The least direct gap within one spin lies at a point near k = (0.61, 0, −0.56). Here k is in the reciprocal axes of the conventional cell.", "Without a U, the gap in r²SCAN of a compound with moments on an open d shell can be several times too narrow."]}, "run_times": {"relaxation_and_ground_state": ["The learned potential PET-OMat, first guess at the structure, which DFT may not use (12 atoms): 10 s on 4 vCPUs (AMD EPYC).", "r²SCAN single point, 15 runs: from 8 s (12 atoms, 24 k-points, spin-polarised, light settings) to 21 s (24 atoms, 12 k-points, spin-polarised, light settings) on 4 vCPUs (Intel Xeon), summing to 3.6 min.", "r²SCAN single point, 8 runs (spin-polarised): from 6 s (24 atoms, 18 k-points, light settings) to 25 s (24 atoms, 96 k-points) on 16 vCPUs, summing to 91 s.", "r²SCAN relaxation (12 atoms, 45 k-points, spin-polarised, 6 steps): 13 s on 16 vCPUs (Intel Xeon).", "r²SCAN single point with band energies, 3 runs (12 atoms, 192 k-points, spin-polarised): from 13 s (bands at 102 k-points) to 24 s (bands at 99 k-points) on 16 vCPUs, summing to 60 s.", "Together these used 59 vCPU-minutes."]}}